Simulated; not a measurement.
{"molecule": "TeHMe", "what": "The cross section and rate for the ionisation of hydrido(methyl)tellurium by electrons, with its polarisability, in the gas", "formula": "CH4Te", "ligands": {"Me": "methyl"}, "about": "Each species is calculated as one molecule in vacuum, in its lowest form found. Molecules are chosen to fill series, and some have never been made.", "series": ["The ions of MHMe, in the gas", "The ions of TeMeX, in the gas", "The ions of TeHX, in the gas", "The ions of TeH₂₋ₙMeₙ, in the gas"], "method": {"structure": "The lowest form found of the neutral, a singlet, from starts that the learned potential OrbMol-v2 proposed. It was relaxed in ωB97X-D3(BJ), in PySCF.", "cross_section": "The binary-encounter-Bethe (BEB) model of Kim and Rudd (Phys. Rev. A 50, 3954), a formula with no fitted constant, on the binding and kinetic energies of Hartree–Fock orbitals from PySCF 2.15.1. Those are in def2-TZVP. The level with the largest share (94%) of the orbital that ωB97X-D3(BJ)'s ion lacks is moved to ωB97M-V's vertical ionisation energy, as is any that lies above that, and the others keep Hartree–Fock's energies, which are often too deep. The rates depend strongly on those levels, so they're rougher than the peak. It's the total over all the ions that a collision gives, but leaves out excitation followed by autoionisation. Orbitals of like energies are listed together. Atoms beyond Ne have that basis uncontracted, and SBKJC core potentials, after Huo and Kim (Chem. Phys. Lett. 319, 576). Ionisation from those cores is left out.", "on_G₀W₀'s_levels": "The same sum, on ωB97X-D3(BJ)'s orbitals in that basis, with their binding energies from PySCF's G₀W₀ (density-fitted, by analytic continuation), and with no level moved. Each estimates a band of the photoelectron spectrum, without spin–orbit coupling, though beyond about 20 eV a real band often breaks up into satellites. Levels that DFT puts deeper than 40 eV only keep DFT's energies, and are marked so. A level's make-up is Löwdin's, in the free atoms' orbitals.", "dipole_and_polarisability": "ωB97M-V without its VV10 term, in PySCF, with all electrons in x2c-TZVPPall and diffuse functions. The polarisability is the electronic part alone, from the dipole in small static fields."}, "checks_against_measurements": ["On 13 measured peak cross sections of main-group molecules (etchants, CO2 and halides of Si, Ga, Ge and Sn), BEB on Hartree–Fock's levels is off by a mean of 1.54 Å² (20.6%), and it misses the limits that were set beforehand (20% in values, 50% in their differences, and 85% of those with the right sign). Its mean signed error is -9.8%, and its largest is 3.71 Å². Its differences between related molecules are 38% off, and 10 of the 11 that are clearly not zero have the right sign. On those 13, BEB on G₀W₀'s levels is off by 22.7%, and misses the limits too. On 7 more (alcohols, oxides of nitrogen and C2H2), which are too few to judge, the two are off by 12.5% and 20.6%, or 16.1% and 19.5% with a rough value for SiMe4.", "The rates, and the cross sections away from the peak, aren't checked.", "On 240 measured photoelectron bands up to 20 eV, of 50 small closed-shell molecules with no metal (matched in order), G₀W₀ is off by a mean of 0.24 eV (1.6%) and at most 1.0 eV, which passes the limit of 3% that was set beforehand. On 58 measured first bands of closed shells, many with heavy atoms, G₀W₀ is off by a mean of 0.15 eV (1.3%) and at most 0.5 eV, which passes the limit of 3% that was set beforehand. Radicals' aren't checked.", "On 16 measured polarisabilities (of hydrides, halides, three metallocenes and OsO4), ωB97M-V is off by a mean of 0.31 Å³ (3.6%), which passes the limit of 6% that was set beforehand, as do its trends. It had no case like this one, so this counts as unchecked."], "vertical_ionisation_energy_eV": {"ωB97M-V": 8.35, "PBE0-D3(BJ)": 8.32, "r²SCAN-D4": 8.29, "B2GP-PLYP-D3(BJ)": 8.31, "CCSD(T)": 8.38}, "Hartree–Fock_orbitals_[binding_eV,kinetic_eV,electrons]": [[8.2, 11.9, 2, "moved to the ionisation energy"], [11.1, 17.5, 2], [12.9, 18.3, 2], [15.9, 25.2, 4], [21.3, 14.3, 2], [26.4, 29.2, 2], [306.1, 436.0, 2]], "BEB_cross_section_Å²": {"10 eV": 0.566, "12 eV": 1.33, "15 eV": 2.67, "20 eV": 4.73, "30 eV": 7.26, "50 eV": 8.77, "70 eV": 8.72, "100 eV": 8.05, "200 eV": 5.93, "500 eV": 3.29, "1000 eV": 1.95}, "its_peak": {"eV": 58, "Å²": 8.84}, "BEB_rate_coefficient_for_Maxwellian_electrons_m³_per_s": {"kT = 2 eV": {"value": 6.6e-16, "with_the_methods'_highest_and_lowest_ionisation_energies": [6.6e-16, 6.9e-16]}, "kT = 3 eV": {"value": 3.9e-15, "with_the_methods'_highest_and_lowest_ionisation_energies": [3.9e-15, 4e-15]}, "kT = 5 eV": {"value": 1.9e-14, "with_the_methods'_highest_and_lowest_ionisation_energies": [1.9e-14, 2e-14]}, "kT = 10 eV": {"value": 7.9e-14, "with_the_methods'_highest_and_lowest_ionisation_energies": [7.9e-14, 8e-14]}}, "on_G₀W₀'s_levels": {"G₀W₀_levels_[binding_eV,kinetic_eV,electrons,make-up]": [[8.2, 12.4, 2, "97% Te 5p"], [10.9, 18.2, 2, "53% Te 5p, 23% C 2p"], [12.4, 19.1, 2, "36% H 1s, 35% Te 5p"], [14.9, 25.2, 4, "57% C 2p, 35% H 1s"], [19.1, 16.6, 2, "55% Te 5s, 23% H 1s"], [23.2, 27.8, 2, "45% C 2s, 33% H 1s"], [280.0, 435.5, 2, "99% C 1s", "DFT's"]], "BEB_cross_section_Å²": {"10 eV": 0.645, "12 eV": 1.44, "15 eV": 2.86, "20 eV": 5.14, "30 eV": 7.88, "50 eV": 9.43, "70 eV": 9.34, "100 eV": 8.59, "200 eV": 6.3, "500 eV": 3.48, "1000 eV": 2.06}, "its_peak": {"eV": 56, "Å²": 9.48}, "BEB_rate_coefficient_for_Maxwellian_electrons_m³_per_s": {"kT = 2 eV": 7.4e-16, "kT = 3 eV": 4.3e-15, "kT = 5 eV": 2.1e-14, "kT = 10 eV": 8.6e-14}, "agreement": "Its first level, at 8.19 eV, is 2% below ωB97M-V's vertical ionisation energy without its spin–orbit shift. Its peak is 7% above that on Hartree–Fock's levels, and its rate at kT = 3 eV is 10% above theirs."}, "in_ωB97M-V": {"dipole_moment_D": 1.13, "mean_polarisability_Å³": 8.39}, "atoms_in_ωB97X-D3(BJ)_Å": "Te 0.000 0.000 0.000; H -1.495 0.493 0.497; C -0.178 0.917 -1.916; H -1.008 0.479 -2.465; H 0.754 0.717 -2.444; H -0.310 1.991 -1.807", "run_times": ["ωB97X-D3(BJ) relaxations of a neutral species, with its vibrations, and its single points in four functionals and with spin–orbit coupling, and its ions at that structure, its Hartree–Fock orbitals and its dipole in small fields, in PySCF (6 atoms): 123 s on 4 vCPUs (AMD EPYC).", "ωB97X-D3(BJ) single points of a neutral and its cation, with the neutral's Hartree–Fock orbitals and G0W0 levels, in PySCF (6 atoms): 15 s on 4 vCPUs (AMD EPYC)."]}